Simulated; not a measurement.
{"film": "amorphous In–Ga–Zn oxide (In:Ga:Zn = 1:1:2)", "defect": "one added H", "series": "Added H atoms in amorphous In–Ga–Zn oxide (In:Ga:Zn = 1:1:2), from site to site", "method": "Plane-wave PAW DFT in our DFT code, at the one k-point (¼, ¼, ¼) and at the film's own fixed lattice. r²SCAN found the structures, with the middle of a smooth cutoff at 330 eV in the searches and then at 540 eV. HSE06, DD-PBE0 and HISS are single points at those structures, at 510 eV. DD-PBE0 has 1/ε∞ = 0.28 of exact exchange, by the film's calculated ε∞, and HISS is a double range-separated hybrid. An even number of electrons was relaxed without spin, and then tested for a lower magnetic state in r²SCAN, but in the hybrids only at saddles with a narrow gap. \"HSE06, relaxed\" is no single point, but has each structure converged again in HSE06. At each charge DFT relaxed starting structures about the site, and for a full shell that stayed there a learned potential proposed more. The lowest form at the site was taken, which needn't be the lowest in the cell. Where hops were searched, it then settled, step by step, into any lower minimum that it reaches with its electrons kept, either over less than 0.2 eV or, if that minimum is no hop away, by a way no higher than its lowest hop. Values are for the settled form unless they say otherwise. H was searched throughout one sphere, of radius 3.5 Å about an O, so its forms lie at different places. At +1 it's a hydroxyl. At −1 it was searched as H⁻ on metal, and separately as a hydroxyl beside two electrons that metals trap within 4.2 Å of the H, and a level takes the lower of those in each method unless it says otherwise. That second search mostly began by drawing two metals together as the O between them made way. It had no learned potential, hops or settling, so how fast its form arises is unknown, and charge 0 wasn't started from it. A formation energy has the Fermi level at the conduction edge, counts O from ½O₂ and H from ½H₂ at rest, and has Kumagai and Oba's correction for a charge's images. A level (q/q′) is the Fermi level at which those charges tie. Levels are counted from the same method's conduction edge in the perfect cell, with its atoms at rest, so a negative one is in the gap and a positive one in the band. That edge is at Γ, from a 2×2×2 mesh. Electrons that spread over more than a quarter of the atoms are the band's, and give no value. Atoms' shares and charges, lengths and harmonic wavenumbers are r²SCAN's. A free energy adds the ideal gas and three modes for each atom that comes or goes, and no other change in the film's vibrations or edges. To see whether the glass itself had relaxed, each full shell's form was undone, with any missing O put back in the best of up to 25 holes. A form one hop away wasn't, and may include such a gain. It's the end of one of the lowest few hops, and others may end lower. In, Ga and Zn count as bonded to O within 2.65, 2.35 and 2.5 Å, and to H within 2.45, 2.2 and 2.25. A bond to O is broken or made if it passes that by 0.15 Å on both sides. Coordinates are in Å from the O, the vacant site, the H or the middle of two H.", "film's_making": "The film is modelled by 8 cubic, periodic and stoichiometric cells of 162 atoms, with no surface and no hydrogen of their own. A learned potential cooled each from a melt, at 30 K/ps from 1,900 to 700 K, at no pressure. Most compositions were cooled more slowly, but those like this one then tend to crystallise. r²SCAN relaxed the cells to zero pressure, though a cube keeps a shear stress of about 1 GPa, and aged them: it put a vacancy (neutral, and +2) or a proton at each O, or a hydride beside each metal atom, relaxed, undid that and relaxed again, and kept any form that was over 0.04 eV lower with no O–O or metal–metal bond. A wider search can still find lower ones. A sputtered or ALD film isn't made so, and its structure may differ.", "known_errors": "At 34 sites r²SCAN's search was repeated with twice the effort and another seed. Of their 60 forms, 49 kept their energy within 0.05 eV. Seven came out lower, by up to 0.4 eV (about 30% of r²SCAN's gap), and four higher, by up to 0.75. Forms in five compositions were relaxed again in cells eight times as large, in r²SCAN at the lower cutoff and with no new search. Some bare vacancies then gave their electrons to the band, and fell by 0.4 to 1.5 eV (30% of r²SCAN's gap or more), so the small cell can hold forms that a film wouldn't. They were all three neutral ones whose filled level lay within 0.3 eV of the conduction edge, three of 13 from there to 0.7, and seven of nine at +1 within 0.6, but none of 13 deeper forms. With electrons kept at the defect, 39 levels moved by 0.05 eV (root mean square; 4% of that gap), and 81 formation energies by 0.06, but 20 others, in which more than five atoms move over 0.5 Å, by 0.18 (15%). At the same structures, 16 r²SCAN levels differed in VASP by 0.04 eV, and 40 formation energies by 0.07 (root mean squares; 3 and 5% of the gap). From each method's conduction edge, 29 levels lay on average 0.57 eV higher in r²SCAN than in the RPA with G₀W₀'s edge, and 0.40 higher in HSE06 (19 and 14% of G₀W₀'s gap). DD-PBE0's and HISS's differed from the RPA's by 2 and 5% of it (root mean squares), though their gaps are 17% wider. Those tests were made before the hydroxyl was searched at −1. With about twice the starts its energy stayed within 0.05 eV at 17 of 24 sites, fell at six, by up to 0.3 eV (about 25% of r²SCAN's gap), and rose at one, by 0.4. A site then also starts from the whole cell's other minima, which lowered about one in eight, by a median of 0.3 eV and up to 1.2. Others may be missed by as much. In cells eight times as large, 20 forms with two electrons trapped beside one H were relaxed again too. Five of the nine whose filled level lay over r²SCAN's conduction edge or within 0.3 eV of it gave them to the band, but none of 11 deeper ones. With their electrons kept, their levels moved by 0.05 eV (root mean square; 3% of r²SCAN's gap). With the hydroxyl, 13 r²SCAN levels differed in VASP by 0.02 eV (2% of the gap), and 11 lay on average 0.57 eV over the RPA's, HSE06's 0.36 over, DD-PBE0's 0.04 under and HISS's 0.06 over (19, 12, 1 and 2% of G₀W₀'s gap). The correction for images puts its whole charge at the H, which by a model of two point charges lowers its level by about 0.02 eV.", "lab_check": "We found no measured thermodynamic level or formation energy of this defect in an amorphous film, so those and their trends with composition are unchecked. r²SCAN and HSE06 make H a shallow donor in crystalline ZnO, In₂O₃ and β-Ga₂O₃, as H or muonium is observed to be, while DD-PBE0 and HISS put its (+1/−1) level 0.3 eV under β-Ga₂O₃'s conduction edge. In dense amorphous InGaZnO₄ each method makes the lowest H⁺ stabler than the lowest H⁻ up to the conduction edge, in all eight cells, and in HSE06 no neutral atom was stable at any of 58 sites, as measured carriers and muons imply. A hydroxyl beside two trapped electrons, which was searched after that check, is stabler than the cell's lowest H⁺ at the edge in one of them in DD-PBE0 and HISS, and in none in r²SCAN or HSE06. With no bar set, H⁻'s filled level there (at the 50 or so sites where it stood out from the valence band) was on average 27% shallower in HSE06 than a measured state that grows with H but may be OH's, and 3 to 6% deeper in HISS and DD-PBE0. Five of hydrogen's harmonic wavenumbers in crystalline ZnO and In₂O₃ were 5.3% from measured ones in r²SCAN (root mean square, with the stretches' anharmonicity taken out), which just misses our bar of 5%. HSE06's gap of amorphous InGaZnO₄ is 21% under measured ones, and DD-PBE0's and HISS's are 8 to 9% over.", "cell": {"atoms": "In18 Ga18 Zn36 O90", "side_Å": 12.73, "film's_density_g/cm³": 5.67}, "site": "cell 4, site 107, an O that was chosen at random, apart from its cell's others", "cell's_gap_eV": {"r²SCAN": 1.33, "HSE06": 2.48, "DD-PBE0": 3.46, "HISS": 3.37, "HSE06, relaxed": 2.56}, "calculated_static_permittivity_in_the_correction": 11.5, "charges": [{"charge": "+1", "starting_structures": "56, of which 14 went to another place or bonding", "hydrogen_is": "a hydroxyl", "hydrogen": [{"nearest_O_Å": 0.967, "next_O_Å": 2.61, "between_those_O_Å": 3.39, "nearest_O's_metals": "Zn at 2.14 Å (5 O), In at 2.18 Å (6 O), In at 2.37 Å (6 O)", "Bader_charge_e": 0.57}], "from_the_chosen_site_Å": 3.47, "film's_change": {"furthest_move": "Zn by 0.90 Å", "move_over_0.5_Å": "1 Zn", "bonds_broken": "1 Zn–O", "bonds_made": "2 Zn–O"}, "atoms_within_3.5_Å_xyz": "H 0.00 0.00 0.00; O 0.53 0.42 -0.69; Zn -2.50 -0.06 -0.01; O -1.82 -1.86 0.19; Zn 1.70 2.03 0.10; In -0.38 0.37 -2.67; O 1.31 -2.41 0.05; O 0.05 0.93 2.59; O -2.05 1.85 0.21; In 2.29 -1.06 -1.27; Ga -0.35 -2.81 0.71; Zn -0.66 2.49 1.65; O -2.49 -0.10 -2.07; O 0.83 -1.39 -2.82; O 3.14 0.83 -0.70; O 0.40 3.39 0.30", "H's_wavenumbers_cm⁻¹": [3726, 759, 591], "formation_energy_eV": {"r²SCAN": -0.85, "HSE06": -0.63, "DD-PBE0": -0.23, "HISS": -0.31, "HSE06, relaxed": -0.6}, "of_which_the_images'_correction_in_r²SCAN_eV": 0.12, "to_add_for_a_free_energy_eV": {"for its H, against 0.05 bar of H₂": {"100 °C": 0.43, "250 °C": 0.55}}}, {"charge": "0", "searched_without": "any start from the hydroxyl beside trapped electrons, which with one electron may be a form too, and the lowest", "starting_structures": "2, of which 2 gave electrons to the conduction band", "no_form": "r²SCAN found none here, and the hybrids weren't tried."}, {"charge": "−1", "searched_as": "H⁻ on metal", "starting_structures": "45, of which 6 went to another place or bonding and 7 gave electrons to the conduction band", "hydrogen_is": "H on metal", "hydrogen": [{"nearest_O_Å": 2.359, "its_metals": "In at 1.82 Å (4 O), In at 1.87 Å (5 O), Zn at 2.20 Å (4 O)", "Bader_charge_e": -0.45}], "from_the_chosen_site_Å": 3.17, "film's_change": {"furthest_move": "O by 1.31 Å", "move_over_0.5_Å": "2 O, 1 Ga and 1 Zn", "bonds_broken": "1 In–O, 1 Ga–O and 1 Zn–O", "bonds_made": "1 Ga–O and 2 Zn–O"}, "atoms_within_3.5_Å_xyz": "H 0.00 0.00 0.00; In 1.44 0.79 -0.78; In -1.09 0.23 1.50; Zn -0.85 -1.12 -1.69; O -2.28 -0.51 -0.33; O 0.09 -1.77 1.71; O 1.00 -0.65 -2.28; O 2.62 0.26 0.87; O 0.70 2.68 -0.29; Zn 1.66 -0.56 2.33; O -1.24 1.53 -2.22; O -1.64 2.21 1.20; Zn -1.25 2.81 -0.72; O 0.31 0.60 3.14; Zn 0.84 -3.10 0.54; O 0.01 -3.01 -1.39", "H's_wavenumbers_cm⁻¹": [1789, 829, 638], "highest_filled_Kohn–Sham_level_with_over_8%_on_H,_where_near_or_over_the_valence_edge_eV": {"HSE06": -2.17, "DD-PBE0": -3.12, "HISS": -2.98, "HSE06, relaxed": -2.23}, "formation_energy_eV": {"r²SCAN": 1.04, "HSE06": 0.73, "HISS": 0.17, "HSE06, relaxed": 0.69}, "of_which_the_images'_correction_in_r²SCAN_eV": 0.08, "to_add_for_a_free_energy_eV": {"for its H, against 0.05 bar of H₂": {"100 °C": 0.32}}}, {"charge": "−1", "searched_as": "a hydroxyl beside two trapped electrons", "starting_structures": "101, of which 54 gave electrons to the conduction band, 12 went to another place or bonding and 3 trapped their charge elsewhere in the film, but the structure given came from the searches for H⁻ and its hops", "hydrogen_is": "a hydroxyl", "hydrogen": [{"nearest_O_Å": 0.986, "next_O_Å": 1.91, "between_those_O_Å": 2.88, "nearest_O's_metals": "In at 2.08 Å (5 O), In at 2.28 Å (4 O), Zn at 2.29 Å (5 O)", "Bader_charge_e": 0.6}], "trapped_electrons": {"of_the_highest_filled_level": "In with 4 O has 18% (and gains 0.51 e), In with 5 O has 12% (and gains 0.34 e)", "closest_of_those_metals": "In–In at 2.94 Å, against 3.45 in the perfect film"}, "from_the_chosen_site_Å": 3.26, "film's_change": {"furthest_move": "O by 1.25 Å", "move_over_0.5_Å": "2 O, 1 Ga and 1 Zn", "bonds_broken": "1 In–O and 1 Ga–O", "bonds_made": "1 Ga–O and 2 Zn–O"}, "atoms_within_3.5_Å_xyz": "H 0.00 0.00 0.00; O -0.08 -0.11 -0.98; O 0.21 0.53 1.82; Zn -1.73 0.57 1.47; In 1.71 0.75 -1.61; O -2.51 -0.68 0.19; O 0.92 2.49 -0.78; In 0.39 -2.24 -1.63; Zn -2.24 -0.06 -1.70; Ga 0.33 -0.93 2.91; O -2.09 2.27 0.58; O 1.81 -2.64 -0.10; In -1.77 -2.67 0.32; O -0.54 -2.37 2.19; In -1.11 3.04 -1.05", "H's_wavenumbers_cm⁻¹": [3342, 1060, 816], "trapped_electrons'_Kohn–Sham_level_eV": {"r²SCAN": 0.16, "HSE06": -0.25, "DD-PBE0": -1.04, "HISS": -0.55, "HSE06, relaxed": -0.52}, "formation_energy_eV": {"HISS": 0.02, "HSE06, relaxed": 0.2}, "of_which_the_images'_correction_in_r²SCAN_eV": 0.04, "relaxed_at_+1,_in_r²SCAN_at_the_lower_cutoff": {"over_the_form_given_at_+1_eV": 0.5, "film's_furthest_atom_from_its_first_place_Å": 1.26}}], "level_(+1/−1)_from_the_conduction_edge_eV": {"r²SCAN": 0.69, "HSE06": 0.45, "DD-PBE0": 0.05, "HISS": 0.16, "HSE06, relaxed": 0.4}, "that_level_with_each_form_at_−1_eV": {"searched as H⁻ on metal": {"r²SCAN": 0.95, "HSE06": 0.68, "DD-PBE0": 0.25, "HISS": 0.24, "HSE06, relaxed": 0.64}, "searched as a hydroxyl beside two trapped electrons": {"r²SCAN": 0.69, "HSE06": 0.45, "DD-PBE0": 0.05, "HISS": 0.16, "HSE06, relaxed": 0.4}}, "stable_charge_at_the_conduction_edge,_before_any_hop": {"r²SCAN": "+1", "HSE06": "+1", "DD-PBE0": "+1", "HISS": "+1", "HSE06, relaxed": "+1"}, "those_methods_agree_on_it": true, "notes": ["At charge +1, the film doesn't go back once the defect is undone, but in r²SCAN stays 0.09 eV over where it began.", "In the first form at −1, the film doesn't go back once the defect is undone, but in r²SCAN stays 0.38 eV over where it began.", "In the second form at −1, in r²SCAN and HSE06, the highest filled level lies over the conduction edge or within 0.3 eV of it, so in a larger cell the band may take its electrons.", "In the second form at −1, the film doesn't go back once the defect is undone, but in r²SCAN stays 0.38 eV over where it began."], "note_on_the_runs": "A run of rough relaxations has up to four, with the time of all and the steps of the longest.", "run_times": ["rough r²SCAN relaxations of a search, in our DFT code, 31 runs (162 to 163 atoms): 43 to 590 s each on 8 vCPUs (AMD EPYC).", "relaxations with a learned potential, and not DFT, 2 runs (163 atoms): 5 to 7 s each on one shared H100.", "r²SCAN relaxation and single point, in our DFT code, 6 runs (162 to 163 atoms): 173 to 275 s each on 8 vCPUs (AMD EPYC, Intel Xeon).", "single points in HSE06, DD-PBE0, HISS, with the search for lower states, in our DFT code, 3 runs (162 to 163 atoms): 41 to 56 s each on one H200.", "HSE06 relaxation and single point, in our DFT code, 3 runs (162 to 163 atoms): 20 to 25 s each on one H200.", "r²SCAN force constants by finite differences, in our DFT code, 3 runs (163 atoms): 162 to 706 s each on 8 vCPUs (AMD EPYC, Intel Xeon).", "the molecule H₂ in each method, in our DFT code (2 atoms): 43 s on one H200.", "rough r²SCAN relaxations of a search, in our DFT code, 28 runs (162 to 163 atoms): 92 to 1,476 s each on 4 vCPUs (AMD EPYC, Intel Xeon).", "single points in HSE06, DD-PBE0, HISS, with the search for lower states, in our DFT code (163 atoms): 44 s on one H100.", "HSE06 relaxation and single point, in our DFT code (163 atoms): 24 s on one H100.", "rough r²SCAN relaxations of a search, in our DFT code (162 atoms): 8 s on one H200.", "r²SCAN relaxation and single point, in our DFT code (162 atoms): 12 s on one H200.", "single points in r²SCAN, HSE06, DD-PBE0, HISS, with the search for lower states, in our DFT code (162 atoms): 126 s on one H200.", "single points in HSE06, with the search for lower states, in our DFT code (162 atoms): 39 s on one H200."]}